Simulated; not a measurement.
{"formula": "NbO(AsO4)", "space_group": "P4/n", "property": "point defect", "of": {"defect": "Mo on As's site"}, "method": {"name": "r²SCAN supercell at one k-point, searched from several starting structures in PBEsol, relaxed in VASP, given its energies by single points in our DFT code, corrected for its size, and set against HSE06's band edges", "program": "VASP 6.6.1 for the supercells' structures, with our DFT code for their energies, our DFT code for the band edges and the permittivity, and pydefect 0.10.1 for the correction", "known_error": "Twenty donors' levels were 0.15 eV from measured ones on average, but the seven deeper than 0.1 eV were 0.4 off and the worst 1.4; formation energies were 0.5 eV off for Schottky and Frenkel pairs, nearly all in halides, and a like calculation of neutral oxygen vacancies was 0.8 eV off. All those tests but the oxygen vacancies' had VASP's energies for the supercells, and not our DFT code's. The cells weren't relaxed again in our DFT code, which would usually change the energies only slightly. A capture's relaxation and emission peak are more sensitive to that."}, "notes": ["Charges from +1 to −1 were calculated, in a supercell of 84 atoms whose images lie 10.1 Å apart. There, at one mean-value k-point, away from Γ, VASP relaxed nine defect structures with PBEsol, and then, with r²SCAN, the best at each charge that the defect held. A relaxation stops, often at its first step in the second functional, once it is predicted to gain under 4 meV more in the first or 8 meV in the second, and that gain is counted. One that runs out of steps may have up to 50 meV left. The size correction (after Kumagai and Oba) uses a static permittivity of 7.8 to 16.2 by axis.", "Only the nearest neighbours are listed, so longer bonds may be left out. In such a compound of Nb, HSE06's gap may be too wide as well as too narrow, and the levels' depths err with it. The edges' error also passes into the formation energies of charged states, and of those with a shallow or localised carrier.", "The remaining notes are on the crystal's structure and ground state.", "In a wide-gap oxide of Ti, V, Nb, Ta, Mo or W, the gap in r²SCAN is typically 0 to 15% below the measured edge of absorption, by our tests."], "caution": "Some of these results are doubtful; see the notes after them.", "structure": {"origin_choice": 2, "cell": {"a": 6.569, "c": 4.083}, "sites": [["Nb", "2c", 0.25, 0.25, 0.2932], ["As", "2a", 0.25, 0.75, 0], ["O", "2c", 0.25, 0.25, 0.7257], ["O", "8g", 0.0464, 0.6974, 0.7675]], "relaxed_in": "r²SCAN", "starting_structure": "a calculated one, made by putting other elements into a structure from the Materials Project or the Crystallography Open Database and relaxing it with the learned potential PET-OMat"}, "values": {"host_band_gap_eV": 4.83, "stable_charges": [1, 0], "further_charges_may_be_stable": true, "transition_levels": [{"charges": "+1/0", "above_valence_band_eV": 3.88, "below_conduction_band_eV": 0.95, "kind": "electron localised at the defect"}], "formation_energy_with_fermi_level_at_valence_band_top_eV": {"+1": -2.69, "0": 1.19}, "formation_energy_with_fermi_level_in_mid_gap_eV": -0.28, "growth_for_these_energies": {"favours_the_defect": "most", "chemical_potentials_from_elements_at_0_K_eV": {"Mo": -3.94, "As": -0.98}, "in_equilibrium_with": ["solid Nb₉O₂₁(AsO₄) from the Materials Project", "solid As₂O₃ from the Materials Project", "solid Mo₉O₂₆ from the Materials Project"]}, "unpaired_electrons": {"+1": 0, "0": 1}, "capture_of_a_carrier": {"charge_before": 0, "captures": "hole", "zero_phonon_line_eV": 3.88, "relaxation_energy_eV": 0.84, "mean_phonon_energy_meV": 96, "huang_rhys_factor": 8.8, "classical_barrier_to_nonradiative_capture_eV": 2.74, "emission_peak_if_radiative_eV": 3.04, "emission_width_at_300_K_eV": 0.69}}, "ground_state": {"method": "r²SCAN", "program": "our DFT code", "energy_above_hull_meV_per_atom": 0, "magnetic_order": "none"}, "notes_on_the_results": {"notes": ["Aligned by the mean electrostatic potential, HSE06's valence-band top lies 0.76 eV below r²SCAN's, and its conduction-band bottom 0.46 eV above r²SCAN's, whose gap is 3.61 eV with the supercell's settings. Unless it is said below, a deep level stays put while those edges move, so its depth changes by that edge's shift.", "The formation energies and levels are from single points in our DFT code with r²SCAN, at the same k-point, on the structures that VASP relaxed: the perfect cell's and the defect's at a charge of +1, and also as the trapped electron distorts it. The elements' energies are our DFT code's too, as the chemical potentials are. The structures, the spins, the orbitals that decide which states count and the relaxation that follows a capture are VASP's. So are r²SCAN's own gap and band edges above, and the energy by which the perfect crystal traps a carrier, which therefore compares only roughly with the energies here.", "At the level (+1/0) the electron is localised on a single Mo (one with 4 O neighbours). Its energy is taken from the orbital that it fills, in the distorted cell with that orbital empty, since r²SCAN would spread it out, and moves with the conduction-band bottom from r²SCAN to HSE06. It isn't known whether the defect can turn negative, since no starting structure put a second electron into the first one's distortion.", "At a charge of +1, it has 4 O at 1.76 Å, where As had 4 O at 1.68 Å. At a charge of 0 the defect has the localised electron. 55% of its orbital is on one Mo, with 6% on one Nb nearby. The Mo's 4 bonds to O, of 1.76 Å, lengthen by 0.03 Å.", "At a charge of 0 the defect can capture a hole from the valence-band top, which frees 3.88 eV. The atoms then move, by 1.4 amu^½ Å in mass-weighted distance, and give 0.84 eV to phonons, so the emission peaks at 3.04 eV. Of that relaxation, 0.33 eV is the correction for the cell's size, mostly for the ions' polarisation beyond it. The motion and its forces are only those within the cell. By the forces that set off that motion, the phonons' mean energy is 96 meV, and so the Huang–Rhys factor is 8.8. That makes the band 0.67 eV wide at half its height in the cold, and 0.69 eV at 300 K. The two states' parabolas cross 2.7 eV up, which is the classical barrier to capture without light. Any error in HSE06's gap passes into these energies. Stiff modes rule the phonons' mean energy, so the Huang–Rhys factor is a lower bound. This isn't the light of a transition within Mo's own d or f shells, which wasn't calculated. The hole is taken from its band's edge, though by this method it first traps itself in this crystal, by 0.60 eV, which would lower the zero-phonon line by as much. In our tests in GaN, this method's emission peaks were 0.15 to 0.9 eV too low.", "Where Mo has a partly filled d or f shell, its levels are less sure, since r²SCAN misplaces such a shell. At a charge of −1 the extra electrons spread widely from each of the search's usual starting structures that settled in PBEsol, whose conduction band lies too low. So three distorted starting structures were relaxed again at a k-point where that band lies 0.44 eV higher. None gave a settled structure with those electrons localised in the gap. A DX centre isn't ruled out.", "By this method an electron also traps itself in the perfect crystal, by 0.21 eV, so no more than the rest of its depth binds it to the defect.", "O₂ is taken as no richer than at 1000 K and 1 bar, and all else is at 0 K. With the Fermi level less than 2.69 eV above the valence-band top its energy is below zero, so it would form until it had pushed the Fermi level back."]}, "run_times": {"this_property": ["Our DFT code, r²SCAN single point, 4 runs: from 6 s (14 atoms, 48 k-points) to 47 s (84 atoms, 1 k-point) on 4 vCPUs, summing to 1.9 min.", "Our DFT code, HSE06 single point with band energies (14 atoms, 45 k-points, bands at 2 k-points): 24 s on 16 vCPUs (Intel Xeon).", "Our DFT code, r²SCAN single point with band energies (14 atoms, 128 k-points, bands at 4 k-points): 11 s on 4 vCPUs (Intel Xeon).", "Our DFT code, r²SCAN DFPT Γ-point phonons, permittivity and Born charges with their ground state (14 atoms, 48 k-points, further k-points of its own for the field's response): 87 s on 4 vCPUs (AMD EPYC).", "pydefect, finite-size charge corrections, 15 runs: 2 to 5 s each on 4 vCPUs, summing to 47 s.", "Our DFT code, r²SCAN single point with band energies (14 atoms, 128 k-points, bands at 16 k-points): 25 s on 4 vCPUs (Intel Xeon).", "Its runs, timed or not, include those on the perfect crystal, and any on an element, but not those behind its hull of competing phases."]}}